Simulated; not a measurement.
{"formula": "V2O5", "space_group": "Pnma", "property": "point defect", "of": {"defect": "S on O's site", "site": ["O", "4c", 0.2882, 0.25, 0.8826]}, "method": {"name": "HSE06 supercell at one k-point, with the atoms held where r²SCAN+rVV10 left them after a search in PBEsol, and corrected for its size", "program": "VASP 6.6.1, with our DFT code for the band gap and the permittivities, and pydefect 0.10.1 for the correction", "known_error": "This sort of defect wasn't checked systematically, but donors' levels deeper than 0.1 eV were 0.3 eV from measured ones on average, and anion vacancies' 0.5 eV."}, "notes": ["VASP then ran HSE06 on six of the defect's structures and on the perfect cell, with the atoms held. Those are the states that were stable in r²SCAN or might become so, and the hybrid hasn't tested any other charge. The valence-band top is the perfect cell's highest level, moved by r²SCAN's step from its k-point to the true top, and the gap of 3.6 eV is HSE06's by our DFT code.", "No charge more positive than +4 was calculated, though it may reach one, so a level may be missing. An electron that might trap itself beside it wasn't sought. Only the nearest neighbours are listed, so longer bonds may be left out.", "In such a compound of V, HSE06's gap may be too wide as well as too narrow, and the levels' depths err with it.", "The remaining notes are on the crystal's structure and ground state.", "In our tests on thirteen oxides of pentavalent V, the gap in r²SCAN was from 13% narrower than the measured one to 30% wider, and more often wider."], "caution": "Some of these results are doubtful; see the notes after them.", "values": {"host_band_gap_eV": 3.56, "stable_charges": [4, 0], "further_charges_may_be_stable": true, "transition_levels": [{"charges": "+4/0", "above_valence_band_eV": 2.32, "below_conduction_band_eV": 1.24}]}, "structure": {"cell": {"a": 9.897, "b": 3.555, "c": 9.849}, "sites": [["V", "4c", 0.0703, 0.25, 0.1064], ["V", "4c", 0.374, 0.25, 0.0168], ["O", "4c", 0.0711, 0.25, 0.5372], ["O", "4c", 0.2441, 0.25, 0.1437], ["O", "4c", 0.2882, 0.25, 0.8826], ["O", "4c", 0.4359, 0.25, 0.544], ["O", "4c", 0.4955, 0.25, 0.2523]], "relaxed_in": "r²SCAN+rVV10", "starting_structure": "a calculated one from the Materials Project"}, "ground_state": {"method": "r²SCAN+rVV10", "program": "our DFT code", "energy_above_hull_meV_per_atom": 26, "magnetic_order": "none"}, "notes_on_the_results": {"notes": ["Charges from +4 to −2 were calculated, in a supercell of 84 atoms whose images lie 9.8 Å apart. There, at one mean-value k-point, away from Γ, VASP relaxed 23 defect structures with PBEsol, and then, with r²SCAN+rVV10, the best at each charge that the defect held. A relaxation stops, often at its first step in the second functional, once it is predicted to gain under 4 meV more in the first or 8 meV in the second, and that gain is counted. One that runs out of steps may have up to 50 meV left. The size correction (after Kumagai and Oba) uses a static permittivity of 7 to 21 by axis. Of three sites it is on the one that is lowest at a charge of 0, by 0.45 and 1.22 eV in PBEsol. Its other charges were started only there, and on another site its levels may differ. Of the five sites that O has, only three were calculated.", "As the Fermi level rises through the gap, the defect's charge goes from +4 to 0. (+4/0) lies 2.32 eV above the valence-band top and 1.24 eV below the conduction-band bottom. It takes more than one electron at once (negative U), and there the charge +3 lies 0.69 eV higher, +2 lies 0.77 eV higher and +1 lies 0.61 eV higher. No negative state was found to be stable in the gap.", "Counting from the valence-band top, the study from r²SCAN+rVV10's energies, in the same gap, has (+4/0) at 2.25 eV.", "At a charge of 0, it has 1 V at 2.02 Å, where O had 1 V at 1.57 Å, and lies 0.4 Å off the site. At a charge of +4, it has 2 O at 1.60 Å, where O had 1 V at 1.57 Å, and lies 0.9 Å off the site, and 4 O atoms have moved 0.7 to 0.9 Å towards the defect's site.", "At a charge of +4, HSE06 leaves a force of 1.3 eV/Å, net of any in the perfect cell, on an atom, so that state might gain up to some tenths of an eV by relaxing.", "The remaining notes are on the crystal's structure and ground state.", "The crystal lies 26 meV per atom above another structure of this formula, one from our own calculations in space group P4/n."]}, "run_times": {"this_property": ["Our DFT code, r²SCAN single point (28 atoms, 32 k-points): 16 s on 4 vCPUs (AMD EPYC).", "Our DFT code, r²SCAN single point (28 atoms, 108 k-points): 9 s on 16 vCPUs (AMD EPYC).", "Our DFT code, r²SCAN single point with band energies, 3 runs (28 atoms, 32 k-points): from 8 s (bands at 30 k-points) to 13 s (bands at 67 k-points) on 16 vCPUs (AMD EPYC), summing to 29 s.", "Our DFT code, r²SCAN single point with band energies (28 atoms, 72 k-points, bands at 4 k-points): 19 s on 4 vCPUs (AMD EPYC).", "Our DFT code, HSE06 single point with band energies (28 atoms, 32 k-points, bands at 2 k-points): 3.0 min on 16 vCPUs (AMD EPYC).", "Our DFT code, r²SCAN DFPT Γ-point phonons, permittivity and Born charges with their ground state (28 atoms, 40 k-points, further k-points of its own for the field's response): 83 s on 16 vCPUs (AMD EPYC).", "pydefect, finite-size charge corrections, 34 runs: 2 to 5 s each on 4 vCPUs, summing to 85 s.", "Its runs, timed or not, include those on the perfect crystal, and the semilocal search for the defect's structures."]}}